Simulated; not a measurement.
{"formula": "K3(SeO4)F", "space_group": "I4/mcm", "property": "point defect", "of": {"defect": "interstitial F"}, "method": {"name": "r²SCAN supercell at one k-point, searched from several starting structures in PBEsol, corrected for its size, and set against HSE06's band edges", "program": "VASP 6.6.1, with our DFT code for the band edges and the permittivity, and pydefect 0.10.1 for the correction"}, "notes": ["Charges from +1 to −1 were calculated, in a supercell of 72 atoms whose images lie 10.3 Å apart. There, at one mean-value k-point, away from Γ, VASP relaxed nine defect structures with PBEsol, and then, with r²SCAN, the best at each charge that the defect held. A relaxation stops, often at its first step in the second functional, once it is predicted to gain under 4 meV more in the first or 8 meV in the second, and that gain is counted. One that runs out of steps may have up to 50 meV left. The size correction (after Kumagai and Oba) uses a static permittivity of 6.5 to 8.8 by axis.", "Each charge's spin was chosen at a k-point that splits degenerate levels, and in PBEsol unless another came close there, so a higher one may be the true one. Only its likeliest places were calculated, so a lower one may have been missed. Only the nearest neighbours are listed, so longer bonds may be left out.", "The remaining notes are on the crystal's structure and ground state.", "The gap in r²SCAN is typically 20 to 30% too narrow, by our tests."], "caution": "Some of these results are doubtful; see the notes after them.", "structure": {"cell": {"a": 7.282, "c": 11.429}, "sites": [["K", "4a", 0, 0, 0.25], ["K", "8h", 0.1875, 0.6875, 0], ["Se", "4b", 0, 0.5, 0.25], ["O", "16l", 0.1286, 0.6286, 0.3356], ["F", "4c", 0, 0, 0]], "relaxed_in": "r²SCAN", "starting_structure": "a calculated one from the Materials Project"}, "values": {"stable_charges": null, "transition_levels": null, "formation_energy_with_fermi_level_at_valence_band_top_eV": null, "formation_energy_with_fermi_level_in_mid_gap_eV": null}, "ground_state": {"method": "r²SCAN", "program": "our DFT code", "energy_above_hull_meV_per_atom": 0, "magnetic_order": "none"}, "notes_on_the_results": {"notes": ["The band edges are HSE06's, by our DFT code, 6.2 eV apart. Aligned by the mean electrostatic potential, HSE06's valence-band top lies 0.85 eV below r²SCAN's, and its conduction-band bottom 0.42 eV above r²SCAN's, whose gap is 4.94 eV with the supercell's settings. Unless it is said below, a deep level stays put while those edges move, so its depth changes by that edge's shift.", "The defect's levels aren't settled, since at a charge of +1 a run didn't finish or didn't settle.", "The study goes on without counting those runs of the defect, so none of the numbers below is settled. As the Fermi level rises through the gap, the defect's charge goes from +1 to 0, then −1. (+1/0) lies 0.65 eV above the valence-band top and 5.56 eV below the conduction-band bottom. (0/−1) lies 2.46 eV above the valence-band top and 3.75 eV below the conduction-band bottom. A missing state could only deepen the acceptor level.", "At a charge of −1, it has 1 Se at 2.33 Å, 3 K at 2.38 to 2.55 Å, 3 O at 2.42 to 2.66 Å and 1 F at 2.79 Å, and one O atom has moved 1.0 Å away from it. At a charge of 0, with one unpaired electron and 86% of the atoms' spin on one O and one F, it has 1 O at 2.03 Å, and one O atom has moved 1.0 Å away from it. At a charge of +1, it has 1 O at 1.63 Å.", "Formation energy, not settled: 2.23 eV with the Fermi level in mid-gap (2.22 eV at the valence-band top and −0.87 eV at the conduction-band bottom), under the conditions of growth that favour the defect most, with a chemical potential, counted from the element at 0 K, of −2.81 eV for F, in equilibrium with O₂ gas at 1000 K and 1 bar, solid KF from the Materials Project and solid K₂Se₂O₅ from the Materials Project. Under the conditions that favour it least, it costs 1.72 eV more. Where the energy is below zero, the defect would form until it had moved the Fermi level.", "At a charge of 0 the defect can capture an electron from the conduction-band bottom, which frees 3.75 eV. Its luminescence isn't settled, since its levels aren't, so these numbers are only for information. The atoms then move, by 5.4 amu^½ Å in mass-weighted distance, and give 1.86 eV to phonons, so the emission peaks at 1.89 eV. Of that relaxation, 0.50 eV is the correction for the cell's size, mostly for the ions' polarisation beyond it. The motion and its forces are only those within the cell. By the forces that set off that motion, the phonons' mean energy is 64 meV, and so the Huang–Rhys factor is 29. That makes the band 0.81 eV wide at half its height in the cold, and 0.88 eV at 300 K. The two states' parabolas cross 0.48 eV up, which is the classical barrier to capture without light. Any error in HSE06's gap passes into these energies.", "At a charge of +1 at least one starting structure didn't settle, or rearranged the whole cell, and is left out."], "on_the_method": {"known_error": "This sort of defect wasn't checked systematically, but donors' levels deeper than 0.1 eV were 0.4 eV from measured ones on average, and anion vacancies' 0.6 eV; formation energies were 0.5 eV off for Schottky and Frenkel pairs, nearly all in halides, and a like calculation of neutral oxygen vacancies was 0.8 eV off."}}, "run_times": {"this_property": ["Our DFT code, r²SCAN single point (18 atoms, 32 k-points): 11 s on 4 vCPUs (Intel Xeon).", "Our DFT code, HSE06 single point (18 atoms, 16 k-points): 21 s on 16 vCPUs (Intel Xeon).", "Our DFT code, r²SCAN single point with band energies (18 atoms, 75 k-points, bands at 4 k-points): 14 s on 4 vCPUs (Intel Xeon).", "Our DFT code, r²SCAN DFPT Γ-point phonons, permittivity and Born charges with their ground state (18 atoms, 32 k-points, further k-points of its own for the field's response): 17 s on 16 vCPUs (AMD EPYC).", "pydefect, finite-size charge corrections, 10 runs: 2 to 3 s each on 4 vCPUs, summing to 24 s.", "Its runs, timed or not, include those on the perfect crystal, and any on an element, but not those behind its hull of competing phases."]}}